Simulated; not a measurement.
{"material": "amorphous Zr₀.₆Ti₀.₄O₁.₂₂N₀.₅₂ on GaN", "family": "amorphous insulators on GaN and silicon carbide", "design": {"channel": "GaN", "host": "Zr", "guest": "Ti", "share": 0.4, "nitrogen": 0.3}, "what": "one periodic stack of amorphous Zr₀.₆Ti₀.₄O₁.₂₂N₀.₅₂ and GaN(0001), with two interfaces", "formula": "Ga120Ti16Zr24H18N144O53", "method": "Quenched from the melt with the learned potential PET-MAD, and partly relaxed in r²SCAN with the channel's inner planes held. The barriers use this stack's line-up, HSE06 edges for the channel, and dielectric-dependent PBE0 edges for the vibrating glass. The channel is two mirrored halves, whose backs are capped with hydrogen and face each other across a gap.", "check_against_measurements": {"summary": "Barriers for holes were compared with 18 photoemission values from three groups, mostly of simple oxides on GaN. A change of insulator within one group's values was 0.63 eV off, against 1.03 eV for predicting no change, but among the metal oxides alone it was hardly better than predicting no change. Barriers for electrons failed the same check (1.6 eV off, no better than no change), and oxynitrides, the interface's own dipole and the other properties are unchecked.", "properties": {"barrier for holes": {"bar": "missed, with an error in a change of 0.63 eV, where 0.5 was allowed and predicting no change gives 1.03", "least_change_taken_as_resolved": "0.65 eV"}}, "failed": {"barrier for electrons": "an error in a change of 1.63 eV, against a bar of 0.50 and 1.60 for predicting no change"}}, "known_limit": "Against 12 measured cases on GaN and SiC, ten of this method's conduction edges were within about 0.8 eV, as often high as low. MgO's was about 3 eV too low, and that of an oxide of Al and Ti 1.5 eV too high. So a change in the barrier for electrons between insulators was no better than predicting none.", "caveats": ["By our own rule, a cell is partly crystallised if its cations' strongest Bragg peak is over half a perfect crystal's. Glassy ones have 0.15 to 0.4 of it, and some lie between.", "The hybrid's gaps of these glasses can miss those of real films by about 2 eV either way. Silica's is 9.9 eV against a measured 8.9 (Afanas'ev and Stesmans, 2000), and MgO's barriers on GaN are 2.3 eV for holes and 0.1 for electrons, against a measured 1.2 and 2.8 (Supardan and colleagues, 2019)."], "against_photoemission": "This very pair wasn't compared. In the check's ZrO₂ on GaN, the insulator's conduction edge over the channel's valence edge is 0.32 eV below one group's measured value, and the barrier for holes is 0.75 eV above one group's measured value. Nitrogen moves the valence edge, and this design may miss by another amount.", "quench_ps": 13.8, "partly_crystallised": false, "strongest_bragg_peak_of_the_cations": 0.163, "barriers_ev": {"electrons": 0.152, "holes": 0.283}, "r2scan_gap_at_one_k_point_ev": 2.19, "largest_force_left_ev_angstrom": 0.116, "structure_from_learned_potential": {"lattice_angstrom": [[9.567, 5.524, 0.0], [-9.567, 5.524, 0.0], [0.0, 0.0, 44.42]], "sites_fractional": [["Ga", 0.9982, 0.5017, 0.6319], ["Ga", 0.1667, 0.8329, 0.6321], ["Ga", 0.9981, 0.9963, 0.6319], ["Ga", 0.1647, 0.3305, 0.6291], ["Ga", 0.3378, 0.6693, 0.6322], ["Ga", 0.333, 0.1619, 0.6331], ["Ga", 0.4992, 0.4936, 0.6305], ["Ga", 0.6667, 0.8343, 0.6305], ["Ga", 0.5018, 0.0008, 0.6302], ["Ga", 0.665, 0.3303, 0.6334], ["Ga", 0.8306, 0.6657, 0.6306], ["Ga", 0.832, 0.167, 0.6317], ["N", 0.1687, 0.6668, 0.6179], ["N", 0.3325, 0.9968, 0.617], ["N", 0.1658, 0.1629, 0.6173], ["N", 0.3335, 0.4995, 0.6174], ["N", 0.5008, 0.8324, 0.6162], ["N", 0.4985, 0.3276, 0.617], ["N", 0.663, 0.6645, 0.617], ["N", 0.8342, 0.0005, 0.617], ["N", 0.6682, 0.1687, 0.6163], ["N", 0.83, 0.4983, 0.6175], ["N", 0.9994, 0.831, 0.6172], ["N", 0.9991, 0.3353, 0.6172], ["Ga", 0.1671, 0.6669, 0.5736], ["Ga", 0.3332, 0.9997, 0.5733], ["Ga", 0.167, 0.1656, 0.5733], ["Ga", 0.3337, 0.5006, 0.5731], ["Ga", 0.5, 0.8332, 0.5728], ["Ga", 0.5, 0.3319, 0.5734], ["Ga", 0.6661, 0.6664, 0.573], ["Ga", 0.8337, 0.0004, 0.5731], ["Ga", 0.6671, 0.1675, 0.5731], ["Ga", 0.8324, 0.4991, 0.5735], ["Ga", 0.0003, 0.8332, 0.5732], ["Ga", 0.9994, 0.3337, 0.5731], ["N", 0.0, 0.5, 0.5588], ["N", 0.1667, 0.8333, 0.5588], ["N", 0.0, 0.0, 0.5588], ["N", 0.1667, 0.3333, 0.5588], ["N", 0.3333, 0.6667, 0.5588], ["N", 0.3333, 0.1667, 0.5588], ["N", 0.5, 0.5, 0.5588], ["N", 0.6667, 0.8333, 0.5588], ["N", 0.5, 0.0, 0.5588], ["N", 0.6667, 0.3333, 0.5588], ["N", 0.8333, 0.6667, 0.5588], ["N", 0.8333, 0.1667, 0.5588], ["Ga", 0.0, 0.5, 0.5147], ["Ga", 0.1667, 0.8333, 0.5147], ["Ga", 0.0, 0.0, 0.5147], ["Ga", 0.1667, 0.3333, 0.5147], ["Ga", 0.3333, 0.6667, 0.5147], ["Ga", 0.3333, 0.1667, 0.5147], ["Ga", 0.5, 0.5, 0.5147], ["Ga", 0.6667, 0.8333, 0.5147], ["Ga", 0.5, 0.0, 0.5147], ["Ga", 0.6667, 0.3333, 0.5147], ["Ga", 0.8333, 0.6667, 0.5147], ["Ga", 0.8333, 0.1667, 0.5147], ["N", 0.1667, 0.6667, 0.5003], ["N", 0.3333, 1.0, 0.5003], ["N", 0.1667, 0.1667, 0.5003], ["N", 0.3333, 0.5, 0.5003], ["N", 0.5, 0.8333, 0.5003], ["N", 0.5, 0.3333, 0.5003], ["N", 0.6667, 0.6667, 0.5003], ["N", 0.8333, 1.0, 0.5003], ["N", 0.6667, 0.1667, 0.5003], ["N", 0.8333, 0.5, 0.5003], ["N", 0.0, 0.8333, 0.5003], ["N", 1.0, 0.3333, 0.5003], ["Ga", 0.1667, 0.6667, 0.4562], ["Ga", 0.3333, 1.0, 0.4562], ["Ga", 0.1667, 0.1667, 0.4562], ["Ga", 0.3333, 0.5, 0.4562], ["Ga", 0.5, 0.8333, 0.4562], ["Ga", 0.5, 0.3333, 0.4562], ["Ga", 0.6667, 0.6667, 0.4562], ["Ga", 0.8333, 1.0, 0.4562], ["Ga", 0.6667, 0.1667, 0.4562], ["Ga", 0.8333, 0.5, 0.4562], ["Ga", 0.0, 0.8333, 0.4562], ["Ga", 1.0, 0.3333, 0.4562], ["N", 0.0, 0.5, 0.4418], ["N", 0.1667, 0.8333, 0.4418], ["N", 0.0, 0.0, 0.4418], ["N", 0.1667, 0.3333, 0.4418], ["N", 0.3333, 0.6667, 0.4418], ["N", 0.3333, 0.1667, 0.4418], ["N", 0.5, 0.5, 0.4418], ["N", 0.6667, 0.8333, 0.4418], ["N", 0.5, 0.0, 0.4418], ["N", 0.6667, 0.3333, 0.4418], ["N", 0.8333, 0.6667, 0.4418], ["N", 0.8333, 0.1667, 0.4418], ["Ga", 0.0, 0.5, 0.3978], ["Ga", 0.1667, 0.8333, 0.3978], ["Ga", 0.0, 0.0, 0.3978], ["Ga", 0.1667, 0.3333, 0.3978], ["Ga", 0.3333, 0.6667, 0.3978], ["Ga", 0.3333, 0.1667, 0.3978], ["Ga", 0.5, 0.5, 0.3978], ["Ga", 0.6667, 0.8333, 0.3978], ["Ga", 0.5, 0.0, 0.3978], ["Ga", 0.6667, 0.3333, 0.3978], ["Ga", 0.8333, 0.6667, 0.3978], ["Ga", 0.8333, 0.1667, 0.3978], ["N", 0.1667, 0.6667, 0.3834], ["N", 0.3333, 1.0, 0.3834], ["N", 0.1667, 0.1667, 0.3834], ["N", 0.3333, 0.5, 0.3834], ["N", 0.5, 0.8333, 0.3834], ["N", 0.5, 0.3333, 0.3834], ["N", 0.6667, 0.6667, 0.3834], ["N", 0.8333, 1.0, 0.3834], ["N", 0.6667, 0.1667, 0.3834], ["N", 0.8333, 0.5, 0.3834], ["N", 0.0, 0.8333, 0.3834], ["N", 1.0, 0.3333, 0.3834], ["H", 0.3333, 1.0, 0.3604], ["H", 0.1667, 0.1667, 0.3604], ["H", 0.3333, 0.5, 0.3604], ["H", 0.5, 0.8333, 0.3604], ["H", 0.6667, 0.6667, 0.3604], ["H", 0.6667, 0.1667, 0.3604], ["H", 0.8333, 0.5, 0.3604], ["H", 0.0, 0.8333, 0.3604], ["H", 1.0, 0.3333, 0.3604], ["Ga", 0.998, 0.4978, 0.9994], ["Ga", 0.1642, 0.8294, 0.0001], ["Ga", 0.9982, 0.9982, 0.0008], ["Ga", 0.1665, 0.3343, 0.9999], ["Ga", 0.3327, 0.6657, 0.999], ["Ga", 0.3314, 0.1664, 0.0018], ["Ga", 0.4976, 0.4991, 0.0022], ["Ga", 0.6614, 0.838, 0.9961], ["Ga", 0.5003, 0.0033, 0.9997], ["Ga", 0.6634, 0.3323, 0.9991], ["Ga", 0.8312, 0.6672, 0.0025], ["Ga", 0.8351, 0.169, 0.0003], ["N", 0.165, 0.6645, 0.0143], ["N", 0.3304, 0.9974, 0.014], ["N", 0.164, 0.1662, 0.0145], ["N", 0.3311, 0.4998, 0.0149], ["N", 0.497, 0.8349, 0.0136], ["N", 0.4979, 0.3321, 0.0156], ["N", 0.6642, 0.6724, 0.0138], ["N", 0.8307, 0.9982, 0.0131], ["N", 0.6673, 0.1681, 0.0142], ["N", 0.8313, 0.4981, 0.0141], ["N", 0.0001, 0.8333, 0.015], ["N", 0.0019, 0.335, 0.0148], ["Ga", 0.1666, 0.6661, 0.0581], ["Ga", 0.3331, 0.9992, 0.0584], ["Ga", 0.1664, 0.167, 0.0586], ["Ga", 0.3326, 0.5, 0.0586], ["Ga", 0.4999, 0.8333, 0.0577], ["Ga", 0.5003, 0.3332, 0.059], ["Ga", 0.6662, 0.6685, 0.0582], ["Ga", 0.8323, 0.9991, 0.0578], ["Ga", 0.6668, 0.167, 0.0582], ["Ga", 0.8333, 0.499, 0.0583], ["Ga", 0.0007, 0.8337, 0.0588], ["Ga", 0.0007, 0.3339, 0.0585], ["N", 0.0, 0.5, 0.0729], ["N", 0.1667, 0.8333, 0.0729], ["N", 0.0, 0.0, 0.0729], ["N", 0.1667, 0.3333, 0.0729], ["N", 0.3333, 0.6667, 0.0729], ["N", 0.3333, 0.1667, 0.0729], ["N", 0.5, 0.5, 0.0729], ["N", 0.6667, 0.8333, 0.0729], ["N", 0.5, 0.0, 0.0729], ["N", 0.6667, 0.3333, 0.0729], ["N", 0.8333, 0.6667, 0.0729], ["N", 0.8333, 0.1667, 0.0729], ["Ga", 0.0, 0.5, 0.1169], ["Ga", 0.1667, 0.8333, 0.1169], ["Ga", 0.0, 0.0, 0.1169], ["Ga", 0.1667, 0.3333, 0.1169], ["Ga", 0.3333, 0.6667, 0.1169], ["Ga", 0.3333, 0.1667, 0.1169], ["Ga", 0.5, 0.5, 0.1169], ["Ga", 0.6667, 0.8333, 0.1169], ["Ga", 0.5, 0.0, 0.1169], ["Ga", 0.6667, 0.3333, 0.1169], ["Ga", 0.8333, 0.6667, 0.1169], ["Ga", 0.8333, 0.1667, 0.1169], ["N", 0.1667, 0.6667, 0.1313], ["N", 0.3333, 1.0, 0.1313], ["N", 0.1667, 0.1667, 0.1313], ["N", 0.3333, 0.5, 0.1313], ["N", 0.5, 0.8333, 0.1313], ["N", 0.5, 0.3333, 0.1313], ["N", 0.6667, 0.6667, 0.1313], ["N", 0.8333, 1.0, 0.1313], ["N", 0.6667, 0.1667, 0.1313], ["N", 0.8333, 0.5, 0.1313], ["N", 0.0, 0.8333, 0.1313], ["N", 1.0, 0.3333, 0.1313], ["Ga", 0.1667, 0.6667, 0.1754], ["Ga", 0.3333, 1.0, 0.1754], ["Ga", 0.1667, 0.1667, 0.1754], ["Ga", 0.3333, 0.5, 0.1754], ["Ga", 0.5, 0.8333, 0.1754], ["Ga", 0.5, 0.3333, 0.1754], ["Ga", 0.6667, 0.6667, 0.1754], ["Ga", 0.8333, 1.0, 0.1754], ["Ga", 0.6667, 0.1667, 0.1754], ["Ga", 0.8333, 0.5, 0.1754], ["Ga", 0.0, 0.8333, 0.1754], ["Ga", 1.0, 0.3333, 0.1754], ["N", 0.0, 0.5, 0.1898], ["N", 0.1667, 0.8333, 0.1898], ["N", 0.0, 0.0, 0.1898], ["N", 0.1667, 0.3333, 0.1898], ["N", 0.3333, 0.6667, 0.1898], ["N", 0.3333, 0.1667, 0.1898], ["N", 0.5, 0.5, 0.1898], ["N", 0.6667, 0.8333, 0.1898], ["N", 0.5, 0.0, 0.1898], ["N", 0.6667, 0.3333, 0.1898], ["N", 0.8333, 0.6667, 0.1898], ["N", 0.8333, 0.1667, 0.1898], ["Ga", 0.0, 0.5, 0.2339], ["Ga", 0.1667, 0.8333, 0.2339], ["Ga", 0.0, 0.0, 0.2339], ["Ga", 0.1667, 0.3333, 0.2339], ["Ga", 0.3333, 0.6667, 0.2339], ["Ga", 0.3333, 0.1667, 0.2339], ["Ga", 0.5, 0.5, 0.2339], ["Ga", 0.6667, 0.8333, 0.2339], ["Ga", 0.5, 0.0, 0.2339], ["Ga", 0.6667, 0.3333, 0.2339], ["Ga", 0.8333, 0.6667, 0.2339], ["Ga", 0.8333, 0.1667, 0.2339], ["N", 0.1667, 0.6667, 0.2483], ["N", 0.3333, 1.0, 0.2483], ["N", 0.1667, 0.1667, 0.2483], ["N", 0.3333, 0.5, 0.2483], ["N", 0.5, 0.8333, 0.2483], ["N", 0.5, 0.3333, 0.2483], ["N", 0.6667, 0.6667, 0.2483], ["N", 0.8333, 1.0, 0.2483], ["N", 0.6667, 0.1667, 0.2483], ["N", 0.8333, 0.5, 0.2483], ["N", 0.0, 0.8333, 0.2483], ["N", 1.0, 0.3333, 0.2483], ["H", 0.3333, 1.0, 0.2712], ["H", 0.1667, 0.1667, 0.2712], ["H", 0.3333, 0.5, 0.2712], ["H", 0.5, 0.8333, 0.2712], ["H", 0.6667, 0.6667, 0.2712], ["H", 0.6667, 0.1667, 0.2712], ["H", 0.8333, 0.5, 0.2712], ["H", 0.0, 0.8333, 0.2712], ["H", 1.0, 0.3333, 0.2712], ["O", 0.1636, 0.326, 0.6716], ["N", 0.6635, 0.3284, 0.6771], ["N", 0.4472, 0.1929, 0.8451], ["Ti", 0.8433, 0.1961, 0.8116], ["N", 0.1472, 0.4986, 0.9097], ["Zr", 0.9168, 0.5845, 0.8755], ["O", 0.5709, 0.3299, 0.9007], ["N", 0.6815, 0.1304, 0.8432], ["Ti", 0.1608, 0.1521, 0.9359], ["O", 0.0087, 0.2343, 0.7413], ["O", 0.4987, 0.5014, 0.9608], ["O", 0.8639, 0.1965, 0.9601], ["Ti", 0.2518, 0.6046, 0.8761], ["O", 0.1805, 0.3252, 0.9574], ["Ti", 0.1673, 0.0043, 0.6944], ["O", 0.6762, 0.7838, 0.8296], ["Ti", 0.5205, 0.8633, 0.6951], ["O", 0.4572, 0.0558, 0.9032], ["Zr", 0.6383, 0.6003, 0.7497], ["O", 0.1717, 0.4987, 0.7175], ["Zr", 0.488, 0.6997, 0.8099], ["N", 0.15, 0.0131, 0.9068], ["O", 0.3404, 0.7739, 0.8995], ["O", 0.674, 0.8355, 0.6733], ["O", 0.8885, 0.9769, 0.7281], ["N", 0.3222, 0.6479, 0.9563], ["O", 0.6789, 0.133, 0.7784], ["Zr", 0.2561, 0.1101, 0.82], ["O", 0.8135, 0.6717, 0.6724], ["O", 0.6388, 0.8733, 0.9554], ["N", 0.8258, 0.6735, 0.9033], ["O", 0.1186, 0.9236, 0.7361], ["O", 0.3506, 0.8327, 0.723], ["Zr", 0.687, 0.5243, 0.8176], ["Ti", 0.4969, 0.0726, 0.827], ["Ti", 0.3307, 0.4202, 0.7703], ["N", 0.6601, 0.4407, 0.7317], ["O", 0.2382, 0.2282, 0.7823], ["O", 0.6427, 0.3613, 0.791], ["Ti", 0.7709, 0.0518, 0.8695], ["O", 0.3044, 0.6214, 0.8315], ["Zr", 0.0014, 0.1683, 0.6967], ["O", 0.3256, 0.303, 0.914], ["N", 0.2186, 0.225, 0.8506], ["N", 0.8037, 0.6891, 0.785], ["Zr", 0.9963, 0.7472, 0.762], ["Zr", 0.0694, 0.0806, 0.7572], ["N", 0.8826, 0.9407, 0.8654], ["Ti", 0.0727, 0.0798, 0.8752], ["Zr", 0.9988, 0.8186, 0.9318], ["Zr", 0.8337, 0.5255, 0.7022], ["O", 0.8296, 0.6743, 0.9607], ["N", 0.5027, 0.5352, 0.7899], ["Ti", 0.6659, 0.2931, 0.7561], ["Ti", 0.1192, 0.5526, 0.8119], ["N", 0.6307, 0.0124, 0.7245], ["N", 0.328, 0.1389, 0.6757], ["Ti", 0.6829, 0.2672, 0.8784], ["Zr", 0.3453, 0.4955, 0.9303], ["O", 0.2203, 0.5017, 0.7778], ["Ti", 0.6879, 0.1654, 0.6937], ["Zr", 0.019, 0.4214, 0.7505], ["O", 0.0375, 0.1788, 0.9081], ["Zr", 0.4087, 0.348, 0.8723], ["Zr", 0.3258, 0.4902, 0.6941], ["Zr", 0.175, 0.6785, 0.6997], ["N", 0.7447, 0.1419, 0.9022], ["O", 0.0789, 0.5725, 0.8528], ["O", 0.7557, 0.4195, 0.85], ["O", 0.1261, 0.9499, 0.8481], ["O", 0.3483, 0.5133, 0.8804], ["O", 0.0947, 0.7408, 0.9006], ["N", 0.5387, 0.0041, 0.6717], ["O", 0.8498, 0.4067, 0.9007], ["O", 0.5584, 0.594, 0.9104], ["Ti", 0.1715, 0.6422, 0.9376], ["O", 0.5029, 0.0345, 0.9577], ["O", 0.0988, 0.6814, 0.792], ["O", 0.175, 0.1602, 0.7185], ["O", 0.0093, 0.4942, 0.9571], ["O", 0.506, 0.1677, 0.734], ["O", 0.3237, 0.1538, 0.9592], ["O", 0.8173, 0.3253, 0.7291], ["O", 0.0641, 0.9472, 0.7914], ["O", 0.8428, 0.7087, 0.7256], ["O", 0.877, 0.0414, 0.7907], ["O", 0.5692, 0.5279, 0.8524], ["Zr", 0.486, 0.3088, 0.7013], ["O", 0.372, 0.9117, 0.8456], ["Zr", 0.9493, 0.3081, 0.9255], ["Zr", 0.2721, 0.9228, 0.8825], ["N", 0.8437, 0.1791, 0.6746], ["O", 0.3841, 0.0407, 0.7914], ["O", 0.8531, 0.6855, 0.8436], ["O", 0.9308, 0.184, 0.8446], ["N", 0.0121, 0.6048, 0.7327], ["Zr", 0.4552, 0.9703, 0.7563], ["Ti", 0.4858, 0.1846, 0.9385], ["Ti", 0.8129, 0.8232, 0.6965], ["O", 0.138, 0.7937, 0.9578], ["O", 0.6282, 0.8689, 0.8861], ["O", 0.4756, 0.4578, 0.6722], ["N", 0.9915, 0.9825, 0.6756], ["N", 0.3551, 0.6771, 0.6758], ["N", 0.5231, 0.8457, 0.7789], ["Zr", 0.7178, 0.9535, 0.7571], ["O", 0.1613, 0.8363, 0.6751], ["N", 0.4119, 0.4482, 0.7322], ["Zr", 0.6682, 0.5209, 0.9351], ["O", 0.9977, 0.539, 0.6729], ["Zr", 0.8967, 0.8687, 0.822], ["Zr", 0.6944, 0.7228, 0.8774], ["Zr", 0.5639, 0.9389, 0.9238], ["N", 0.6327, 0.3325, 0.9571], ["N", 0.9562, 0.3811, 0.7969], ["O", 0.6414, 0.7657, 0.7281], ["O", 0.0218, 0.9927, 0.9585]]}, "structure_after_r2scan": {"lattice_angstrom": [[9.567, 5.524, 0.0], [-9.567, 5.524, 0.0], [0.0, 0.0, 44.42]], "sites_fractional": [["Ga", 0.0005, 0.5025, 0.632], ["Ga", 0.1682, 0.8335, 0.6323], ["Ga", 0.9996, 0.9964, 0.6322], ["Ga", 0.1663, 0.3309, 0.6292], ["Ga", 0.3398, 0.67, 0.6323], ["Ga", 0.3347, 0.1623, 0.6333], ["Ga", 0.5009, 0.4939, 0.6307], ["Ga", 0.6689, 0.8341, 0.631], ["Ga", 0.504, 0.0013, 0.6305], ["Ga", 0.6671, 0.3311, 0.6336], ["Ga", 0.8326, 0.6663, 0.6308], ["Ga", 0.8345, 0.1678, 0.6318], ["N", 0.1707, 0.668, 0.618], ["N", 0.3345, 0.9971, 0.6172], ["N", 0.1674, 0.1634, 0.6174], ["N", 0.3352, 0.4998, 0.6175], ["N", 0.5035, 0.8333, 0.6164], ["N", 0.5003, 0.3281, 0.6172], ["N", 0.6648, 0.6648, 0.6172], ["N", 0.8356, 0.0005, 0.6172], ["N", 0.6701, 0.1693, 0.6165], ["N", 0.8323, 0.4992, 0.6176], ["N", 0.0012, 0.8315, 0.6172], ["N", 0.0013, 0.3363, 0.6172], ["Ga", 0.1674, 0.6672, 0.5737], ["Ga", 0.3334, 0.9998, 0.5734], ["Ga", 0.1671, 0.1656, 0.5734], ["Ga", 0.3339, 0.5006, 0.5732], ["Ga", 0.5004, 0.8333, 0.5729], ["Ga", 0.5002, 0.3319, 0.5735], ["Ga", 0.6663, 0.6665, 0.5731], ["Ga", 0.8339, 0.0004, 0.5733], ["Ga", 0.6673, 0.1676, 0.5732], ["Ga", 0.8326, 0.4992, 0.5736], ["Ga", 0.0005, 0.8333, 0.5733], ["Ga", 0.9996, 0.3339, 0.5732], ["N", 0.0, 0.5, 0.5588], ["N", 0.1667, 0.8333, 0.5588], ["N", 0.0, 0.0, 0.5588], ["N", 0.1667, 0.3333, 0.5588], ["N", 0.3333, 0.6667, 0.5588], ["N", 0.3333, 0.1667, 0.5588], ["N", 0.5, 0.5, 0.5588], ["N", 0.6667, 0.8333, 0.5588], ["N", 0.5, 0.0, 0.5588], ["N", 0.6667, 0.3333, 0.5588], ["N", 0.8333, 0.6667, 0.5588], ["N", 0.8333, 0.1667, 0.5588], ["Ga", 0.0, 0.5, 0.5147], ["Ga", 0.1667, 0.8333, 0.5147], ["Ga", 0.0, 0.0, 0.5147], ["Ga", 0.1667, 0.3333, 0.5147], ["Ga", 0.3333, 0.6667, 0.5147], ["Ga", 0.3333, 0.1667, 0.5147], ["Ga", 0.5, 0.5, 0.5147], ["Ga", 0.6667, 0.8333, 0.5147], ["Ga", 0.5, 0.0, 0.5147], ["Ga", 0.6667, 0.3333, 0.5147], ["Ga", 0.8333, 0.6667, 0.5147], ["Ga", 0.8333, 0.1667, 0.5147], ["N", 0.1667, 0.6667, 0.5003], ["N", 0.3333, 1.0, 0.5003], ["N", 0.1667, 0.1667, 0.5003], ["N", 0.3333, 0.5, 0.5003], ["N", 0.5, 0.8333, 0.5003], ["N", 0.5, 0.3333, 0.5003], ["N", 0.6667, 0.6667, 0.5003], ["N", 0.8333, 1.0, 0.5003], ["N", 0.6667, 0.1667, 0.5003], ["N", 0.8333, 0.5, 0.5003], ["N", 0.0, 0.8333, 0.5003], ["N", 1.0, 0.3333, 0.5003], ["Ga", 0.1667, 0.6667, 0.4562], ["Ga", 0.3333, 1.0, 0.4562], ["Ga", 0.1667, 0.1667, 0.4562], ["Ga", 0.3333, 0.5, 0.4562], ["Ga", 0.5, 0.8333, 0.4562], ["Ga", 0.5, 0.3333, 0.4562], ["Ga", 0.6667, 0.6667, 0.4562], ["Ga", 0.8333, 1.0, 0.4562], ["Ga", 0.6667, 0.1667, 0.4562], ["Ga", 0.8333, 0.5, 0.4562], ["Ga", 0.0, 0.8333, 0.4562], ["Ga", 1.0, 0.3333, 0.4562], ["N", 0.0, 0.5, 0.4418], ["N", 0.1667, 0.8333, 0.4418], ["N", 0.0, 0.0, 0.4418], ["N", 0.1667, 0.3333, 0.4418], ["N", 0.3333, 0.6667, 0.4418], ["N", 0.3333, 0.1667, 0.4418], ["N", 0.5, 0.5, 0.4418], ["N", 0.6667, 0.8333, 0.4418], ["N", 0.5, 0.0, 0.4418], ["N", 0.6667, 0.3333, 0.4418], ["N", 0.8333, 0.6667, 0.4418], ["N", 0.8333, 0.1667, 0.4418], ["Ga", 0.0, 0.5, 0.3978], ["Ga", 0.1667, 0.8333, 0.3978], ["Ga", 0.0, 0.0, 0.3978], ["Ga", 0.1667, 0.3333, 0.3978], ["Ga", 0.3333, 0.6667, 0.3978], ["Ga", 0.3333, 0.1667, 0.3978], ["Ga", 0.5, 0.5, 0.3978], ["Ga", 0.6667, 0.8333, 0.3978], ["Ga", 0.5, 0.0, 0.3978], ["Ga", 0.6667, 0.3333, 0.3978], ["Ga", 0.8333, 0.6667, 0.3978], ["Ga", 0.8333, 0.1667, 0.3978], ["N", 0.1667, 0.6667, 0.3834], ["N", 0.3333, 1.0, 0.3834], ["N", 0.1667, 0.1667, 0.3834], ["N", 0.3333, 0.5, 0.3834], ["N", 0.5, 0.8333, 0.3834], ["N", 0.5, 0.3333, 0.3834], ["N", 0.6667, 0.6667, 0.3834], ["N", 0.8333, 1.0, 0.3834], ["N", 0.6667, 0.1667, 0.3834], ["N", 0.8333, 0.5, 0.3834], ["N", 0.0, 0.8333, 0.3834], ["N", 1.0, 0.3333, 0.3834], ["H", 0.3333, 1.0, 0.3604], ["H", 0.1667, 0.1667, 0.3604], ["H", 0.3333, 0.5, 0.3604], ["H", 0.5, 0.8333, 0.3604], ["H", 0.6667, 0.6667, 0.3604], ["H", 0.6667, 0.1667, 0.3604], ["H", 0.8333, 0.5, 0.3604], ["H", 0.0, 0.8333, 0.3604], ["H", 1.0, 0.3333, 0.3604], ["Ga", 0.9987, 0.4982, 0.9994], ["Ga", 0.1641, 0.8298, 0.9999], ["Ga", 0.9991, 0.9992, 0.0004], ["Ga", 0.167, 0.3349, 0.9996], ["Ga", 0.333, 0.6664, 0.9992], ["Ga", 0.3318, 0.1672, 0.0016], ["Ga", 0.498, 0.4998, 0.0022], ["Ga", 0.6613, 0.8387, 0.9961], ["Ga", 0.5011, 0.0043, 0.9999], ["Ga", 0.6637, 0.333, 0.9994], ["Ga", 0.8318, 0.6685, 0.0024], ["Ga", 0.8355, 0.1701, 0.0001], ["N", 0.1652, 0.6653, 0.0144], ["N", 0.3306, 0.998, 0.014], ["N", 0.1646, 0.1669, 0.0145], ["N", 0.3315, 0.5002, 0.015], ["N", 0.4976, 0.8358, 0.0138], ["N", 0.4978, 0.3327, 0.0157], ["N", 0.6647, 0.6732, 0.0139], ["N", 0.8314, 0.999, 0.013], ["N", 0.668, 0.1688, 0.0145], ["N", 0.8323, 0.4995, 0.0141], ["N", 0.0009, 0.8345, 0.0149], ["N", 0.0026, 0.3356, 0.0148], ["Ga", 0.1666, 0.6662, 0.0581], ["Ga", 0.333, 0.9992, 0.0582], ["Ga", 0.1664, 0.1672, 0.0584], ["Ga", 0.3325, 0.5, 0.0585], ["Ga", 0.4999, 0.8335, 0.0578], ["Ga", 0.5001, 0.3333, 0.059], ["Ga", 0.6662, 0.6687, 0.0581], ["Ga", 0.8323, 0.9992, 0.0576], ["Ga", 0.6669, 0.1672, 0.0582], ["Ga", 0.8334, 0.4992, 0.0582], ["Ga", 0.0008, 0.8339, 0.0587], ["Ga", 0.0008, 0.334, 0.0584], ["N", 0.0, 0.5, 0.0729], ["N", 0.1667, 0.8333, 0.0729], ["N", 0.0, 0.0, 0.0729], ["N", 0.1667, 0.3333, 0.0729], ["N", 0.3333, 0.6667, 0.0729], ["N", 0.3333, 0.1667, 0.0729], ["N", 0.5, 0.5, 0.0729], ["N", 0.6667, 0.8333, 0.0729], ["N", 0.5, 0.0, 0.0729], ["N", 0.6667, 0.3333, 0.0729], ["N", 0.8333, 0.6667, 0.0729], ["N", 0.8333, 0.1667, 0.0729], ["Ga", 0.0, 0.5, 0.1169], ["Ga", 0.1667, 0.8333, 0.1169], ["Ga", 0.0, 0.0, 0.1169], ["Ga", 0.1667, 0.3333, 0.1169], ["Ga", 0.3333, 0.6667, 0.1169], ["Ga", 0.3333, 0.1667, 0.1169], ["Ga", 0.5, 0.5, 0.1169], ["Ga", 0.6667, 0.8333, 0.1169], ["Ga", 0.5, 0.0, 0.1169], ["Ga", 0.6667, 0.3333, 0.1169], ["Ga", 0.8333, 0.6667, 0.1169], ["Ga", 0.8333, 0.1667, 0.1169], ["N", 0.1667, 0.6667, 0.1313], ["N", 0.3333, 1.0, 0.1313], ["N", 0.1667, 0.1667, 0.1313], ["N", 0.3333, 0.5, 0.1313], ["N", 0.5, 0.8333, 0.1313], ["N", 0.5, 0.3333, 0.1313], ["N", 0.6667, 0.6667, 0.1313], ["N", 0.8333, 1.0, 0.1313], ["N", 0.6667, 0.1667, 0.1313], ["N", 0.8333, 0.5, 0.1313], ["N", 0.0, 0.8333, 0.1313], ["N", 1.0, 0.3333, 0.1313], ["Ga", 0.1667, 0.6667, 0.1754], ["Ga", 0.3333, 1.0, 0.1754], ["Ga", 0.1667, 0.1667, 0.1754], ["Ga", 0.3333, 0.5, 0.1754], ["Ga", 0.5, 0.8333, 0.1754], ["Ga", 0.5, 0.3333, 0.1754], ["Ga", 0.6667, 0.6667, 0.1754], ["Ga", 0.8333, 1.0, 0.1754], ["Ga", 0.6667, 0.1667, 0.1754], ["Ga", 0.8333, 0.5, 0.1754], ["Ga", 0.0, 0.8333, 0.1754], ["Ga", 1.0, 0.3333, 0.1754], ["N", 0.0, 0.5, 0.1898], ["N", 0.1667, 0.8333, 0.1898], ["N", 0.0, 0.0, 0.1898], ["N", 0.1667, 0.3333, 0.1898], ["N", 0.3333, 0.6667, 0.1898], ["N", 0.3333, 0.1667, 0.1898], ["N", 0.5, 0.5, 0.1898], ["N", 0.6667, 0.8333, 0.1898], ["N", 0.5, 0.0, 0.1898], ["N", 0.6667, 0.3333, 0.1898], ["N", 0.8333, 0.6667, 0.1898], ["N", 0.8333, 0.1667, 0.1898], ["Ga", 0.0, 0.5, 0.2339], ["Ga", 0.1667, 0.8333, 0.2339], ["Ga", 0.0, 0.0, 0.2339], ["Ga", 0.1667, 0.3333, 0.2339], ["Ga", 0.3333, 0.6667, 0.2339], ["Ga", 0.3333, 0.1667, 0.2339], ["Ga", 0.5, 0.5, 0.2339], ["Ga", 0.6667, 0.8333, 0.2339], ["Ga", 0.5, 0.0, 0.2339], ["Ga", 0.6667, 0.3333, 0.2339], ["Ga", 0.8333, 0.6667, 0.2339], ["Ga", 0.8333, 0.1667, 0.2339], ["N", 0.1667, 0.6667, 0.2483], ["N", 0.3333, 1.0, 0.2483], ["N", 0.1667, 0.1667, 0.2483], ["N", 0.3333, 0.5, 0.2483], ["N", 0.5, 0.8333, 0.2483], ["N", 0.5, 0.3333, 0.2483], ["N", 0.6667, 0.6667, 0.2483], ["N", 0.8333, 1.0, 0.2483], ["N", 0.6667, 0.1667, 0.2483], ["N", 0.8333, 0.5, 0.2483], ["N", 0.0, 0.8333, 0.2483], ["N", 1.0, 0.3333, 0.2483], ["H", 0.3333, 1.0, 0.2712], ["H", 0.1667, 0.1667, 0.2712], ["H", 0.3333, 0.5, 0.2712], ["H", 0.5, 0.8333, 0.2712], ["H", 0.6667, 0.6667, 0.2712], ["H", 0.6667, 0.1667, 0.2712], ["H", 0.8333, 0.5, 0.2712], ["H", 0.0, 0.8333, 0.2712], ["H", 1.0, 0.3333, 0.2712], ["O", 0.1648, 0.3272, 0.6717], ["N", 0.6671, 0.3287, 0.6771], ["N", 0.4425, 0.1838, 0.8474], ["Ti", 0.8483, 0.1975, 0.8115], ["N", 0.148, 0.5018, 0.9096], ["Zr", 0.9195, 0.5851, 0.8751], ["O", 0.5717, 0.3285, 0.9013], ["N", 0.6817, 0.1311, 0.8429], ["Ti", 0.1628, 0.155, 0.9355], ["O", 0.0124, 0.2375, 0.7415], ["O", 0.5004, 0.503, 0.961], ["O", 0.8629, 0.1982, 0.96], ["Ti", 0.2554, 0.6081, 0.8764], ["O", 0.1816, 0.3271, 0.9574], ["Ti", 0.1719, 0.0073, 0.6945], ["O", 0.6749, 0.7793, 0.8297], ["Ti", 0.5244, 0.8651, 0.695], ["O", 0.454, 0.0524, 0.9042], ["Zr", 0.6431, 0.6018, 0.7499], ["O", 0.1795, 0.5027, 0.7182], ["Zr", 0.4888, 0.702, 0.8095], ["N", 0.1508, 0.0179, 0.9062], ["O", 0.3416, 0.7754, 0.9007], ["O", 0.6775, 0.8356, 0.6737], ["O", 0.8934, 0.9799, 0.7281], ["N", 0.3245, 0.6505, 0.9567], ["O", 0.6895, 0.1393, 0.7774], ["Zr", 0.2551, 0.1105, 0.8196], ["O", 0.8179, 0.6731, 0.6726], ["O", 0.6367, 0.8717, 0.9555], ["N", 0.8274, 0.6729, 0.9035], ["O", 0.127, 0.9291, 0.7364], ["O", 0.3535, 0.8347, 0.7231], ["Zr", 0.6893, 0.528, 0.8177], ["Ti", 0.4946, 0.0683, 0.8278], ["Ti", 0.336, 0.424, 0.7702], ["N", 0.6651, 0.4431, 0.7313], ["O", 0.2428, 0.231, 0.7819], ["O", 0.6527, 0.3683, 0.7908], ["Ti", 0.7684, 0.0523, 0.8694], ["O", 0.3079, 0.6224, 0.8319], ["Zr", 0.0043, 0.1707, 0.6971], ["O", 0.3271, 0.307, 0.9141], ["N", 0.22, 0.2274, 0.8501], ["N", 0.8095, 0.6939, 0.7855], ["Zr", 0.0017, 0.7506, 0.7617], ["Zr", 0.0737, 0.084, 0.7573], ["N", 0.8831, 0.9433, 0.865], ["Ti", 0.0708, 0.0841, 0.8748], ["Zr", 0.9991, 0.8204, 0.9313], ["Zr", 0.8393, 0.5272, 0.7021], ["O", 0.8308, 0.6761, 0.9609], ["N", 0.5076, 0.5382, 0.7901], ["Ti", 0.6714, 0.2959, 0.7561], ["Ti", 0.1241, 0.5547, 0.8121], ["N", 0.6333, 0.0153, 0.7243], ["N", 0.3322, 0.141, 0.6759], ["Ti", 0.6844, 0.2686, 0.8785], ["Zr", 0.3501, 0.4997, 0.9301], ["O", 0.2272, 0.5071, 0.778], ["Ti", 0.6919, 0.1672, 0.6934], ["Zr", 0.0259, 0.4271, 0.7506], ["O", 0.0388, 0.182, 0.9082], ["Zr", 0.4096, 0.3453, 0.8724], ["Zr", 0.3291, 0.4912, 0.694], ["Zr", 0.1806, 0.6816, 0.6996], ["N", 0.7433, 0.1431, 0.9018], ["O", 0.0825, 0.5754, 0.8528], ["O", 0.7559, 0.4205, 0.8503], ["O", 0.1245, 0.9514, 0.8474], ["O", 0.3546, 0.5199, 0.8813], ["O", 0.0967, 0.7476, 0.9], ["N", 0.5419, 0.0062, 0.6719], ["O", 0.8515, 0.4078, 0.9007], ["O", 0.5634, 0.5993, 0.9111], ["Ti", 0.1739, 0.6441, 0.9379], ["O", 0.5052, 0.0356, 0.9582], ["O", 0.1005, 0.681, 0.7916], ["O", 0.178, 0.1628, 0.7183], ["O", 0.0121, 0.4953, 0.9573], ["O", 0.5084, 0.1708, 0.7346], ["O", 0.3267, 0.157, 0.9593], ["O", 0.823, 0.3298, 0.7289], ["O", 0.0671, 0.9497, 0.7912], ["O", 0.8482, 0.7111, 0.7259], ["O", 0.8805, 0.0433, 0.7911], ["O", 0.5705, 0.5248, 0.8532], ["Zr", 0.4919, 0.3115, 0.7015], ["O", 0.3722, 0.9061, 0.8461], ["Zr", 0.9495, 0.3094, 0.9255], ["Zr", 0.2732, 0.9286, 0.8819], ["N", 0.846, 0.1789, 0.6746], ["O", 0.388, 0.0434, 0.792], ["O", 0.8541, 0.6866, 0.8442], ["O", 0.931, 0.186, 0.8455], ["N", 0.0175, 0.6079, 0.7324], ["Zr", 0.4569, 0.9731, 0.7561], ["Ti", 0.4888, 0.1855, 0.9389], ["Ti", 0.8184, 0.8249, 0.6967], ["O", 0.1375, 0.7937, 0.9578], ["O", 0.6302, 0.8697, 0.8867], ["O", 0.4787, 0.4585, 0.6723], ["N", 0.9949, 0.9835, 0.6759], ["N", 0.3588, 0.679, 0.6758], ["N", 0.5276, 0.8518, 0.7789], ["Zr", 0.7224, 0.9588, 0.7572], ["O", 0.165, 0.8386, 0.6751], ["N", 0.418, 0.4526, 0.7322], ["Zr", 0.6707, 0.5229, 0.9352], ["O", 0.0028, 0.5393, 0.673], ["Zr", 0.8996, 0.8688, 0.8218], ["Zr", 0.6959, 0.7229, 0.8771], ["Zr", 0.5562, 0.9314, 0.9238], ["N", 0.6351, 0.3337, 0.9575], ["N", 0.965, 0.3817, 0.7975], ["O", 0.6491, 0.7695, 0.7291], ["O", 0.0248, 0.9954, 0.9585]]}, "definitions": "The barrier for holes is the channel's valence edge less the insulator's, and that for electrons is the insulator's conduction edge less the channel's. By our own rule, the glass's valence edge passes over one filled level for every 20 anions, which in oxides usually puts it 0.2 to 0.7 eV under the highest, and with nitrogen can put it further. Its conduction edge passes over up to as many empty levels that are spread over fewer than ten atoms.", "run_times": ["r²SCAN and HSE06 on the channel's crystal (4 atoms): 11 s on 16 vCPUs (Intel Xeon).", "melt, quench and vibrations of the glass with PET-MAD, 6 runs (104 atoms): 2,060 to 2,175 s each on 4 vCPUs (AMD EPYC).", "r²SCAN relaxation of the glass in the DFT code, 6 runs (104 atoms): 117 to 551 s each on 16 vCPUs (AMD EPYC, Intel Xeon).", "levels of the glass in the DFT code, once with HSE06 and twice with dielectric-dependent PBE0, 6 runs (104 atoms): 283 to 658 s each on 16 vCPUs (AMD EPYC, Intel Xeon).", "melt and quench of the insulator on the channel with PET-MAD, 10 runs (285 atoms): 1,115 to 1,453 s each on 16 vCPUs (AMD EPYC, Intel Xeon).", "r²SCAN relaxation of the stack in the DFT code, 10 runs (375 atoms): 290 to 982 s each on 16 vCPUs (AMD EPYC, Intel Xeon)."]}